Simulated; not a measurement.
{"formula": "Mn1.5Cr0.5B", "space_group": "I4/mcm", "property": "random alloy", "of": {"alloy": "(Mn1-xCrx)2B", "x": 0.25}, "method": {"name": "r²SCAN on a special quasirandom cell of 60 atoms, at 0 K and without the entropy of mixing", "program": "The DFT code, and icet 4.0 for the arrangement", "known_error": "We have no test on such alloys, and in our tests on eight alloys of two metals, the mixing energy missed the measured or fitted one by 17 meV per atom on average, and by 48 in Cu–Au."}, "notes": ["In our tests on metals, r²SCAN made strong magnets' moments 14% too large on average, and gave moments to many that have no magnetic order, which can also shift a mixing energy.", "r²SCAN puts the magnetic metals Cr, Fe and Co too low in energy beside many of their compounds, so one that has been made can seem unstable, most of all where that element is among its competing phases. In our tests, the formation energies of CoSb, Co₂P, Zr₂Co, HfCo₂, FeGe, FeSi and Cr₃Si lay about 0.1 to 0.2 eV per atom above measured ones, but those of Pt's alloys with Cr or Fe (CrPt₃, FePt, FePt₃ and Fe₃Pt) lay about as far below."], "values": {"mixing_energy_meV_per_atom": 1.9, "interaction_parameter_eV_per_shared_site": 0.015, "formation_energy_eV_per_atom": -0.257, "net_spin_moment_μB_per_atom": null, "mean_sizes_of_spin_moments_in_atomic_spheres_μB": {"Cr": 1.19, "Mn": 2.07}, "density_g_per_cm3": 7.05, "volume_Å3_per_atom": 9.36, "volume_above_vegards_law_percent": 2.0}, "structure": {"cell": {"a": 5.142, "c": 4.247}, "sites": [[{"Mn": 0.75, "Cr": 0.25}, "8h", 0.1639, 0.6639, 0], ["B", "4a", 0, 0, 0.25]], "relaxed_in": "r²SCAN", "starting_structure": "one between the relaxed Mn2B and Cr2B, both begun in the structure of Mn2B, which is a measured one from the Crystallography Open Database"}, "ground_state": {"method": "r²SCAN", "program": "dft", "energy_above_hull_meV_per_atom": 55}, "notes_on_the_results": {"notes": ["Among measured and predicted phases the hull is of MnB (Pnma), Cr and Mn, and lies 53 meV per atom below the end members in this structure, from which the mixing energy is taken.", "The mixing energy takes the end members on the cell's own k-points, and would be 1.9 meV per atom with them on their usual meshes. In our tests on small cells of metals, the k-points left errors of up to 4 meV per atom in the mixing energy.", "The cell's spins were started in the ferrimagnetic order that was found for Mn2B. No other start was tried, so a lower state may exist, and a real alloy's spins may be disordered. The mixing energy is taken from each end member's own lowest state, which for Cr2B has no moments.", "The cell's net moment of 0.02 μB per atom doesn't count as a value, since it depends on how this one arrangement shares the atoms between the two directions of spin.", "The structure is the supercell's average, in Mn2B's symmetry, and the atoms lie up to 0.09 Å from its sites. A learned potential took the relaxation's first steps, and DFT finished it.", "The formation energy is relative to antiferromagnetic bcc Cr, antiferromagnetic δ-Mn (lower in r²SCAN than its usual form) and α-rhombohedral B."]}, "run_times": {"this_property": ["r²SCAN single point, 23 runs: from 4 s (6 atoms, 768 k-points, light settings) to 34 s (6 atoms, 12×12×12 k-mesh, spin-polarised) on 4 vCPUs (AMD EPYC), summing to 3.9 min.", "r²SCAN single point (12 atoms, 384 k-points, spin-polarised, light settings): 6 s on 16 vCPUs (AMD EPYC).", "r²SCAN relaxation (6 atoms, 9×9×9 k-mesh, spin-polarised, 10 steps): 15 s on 4 vCPUs (AMD EPYC).", "r²SCAN relaxation, 4 runs (6 atoms, spin-polarised): from 6 s (9×9×9 k-mesh, 8 steps) to 13 s (9×9×9 k-mesh, 7 steps) on 16 vCPUs (AMD EPYC), summing to 33 s.", "r²SCAN single point with band energies (6 atoms, 12×12×12 k-mesh, bands at 621 k-points, spin-polarised): 18 s on 16 vCPUs (AMD EPYC).", "The learned potential PET-OMat, first guess at the structure, which DFT may not use (6 atoms): 12 s on 4 vCPUs (AMD EPYC).", "r²SCAN single point, 19 runs: from 9 s (6 atoms, 768 k-points, spin-polarised, light settings) to 32 s (12 atoms, 384 k-points, spin-polarised, light settings) on 4 vCPUs (Intel Xeon), summing to 5.9 min.", "r²SCAN single point, 3 runs: from 18 s (6 atoms, 1,800 k-points) to 16 min (60 atoms, 180 k-points, spin-polarised) on 16 vCPUs (Intel Xeon), summing to 17 min.", "r²SCAN relaxation, 2 runs (6 atoms, 9×9×9 k-mesh): 12 s (8 steps) and 13 s (4 steps) on 4 vCPUs (Intel Xeon).", "r²SCAN relaxation, 5 runs (spin-polarised): from 9 s (12 atoms, 300 k-points, 9 steps) to 5.9 min (60 atoms, 75 k-points, 3 steps) on 16 vCPUs, summing to 6.8 min.", "r²SCAN single point with band energies (6 atoms, 768 k-points, bands at 349 k-points): 30 s on 4 vCPUs (Intel Xeon).", "The learned potential PET-OMat, relaxations of the shaken end members, with the choice of their supercell (60 atoms): 21 s on 4 vCPUs (AMD EPYC).", "icet and the learned potential PET-OMat, search for a special quasirandom structure, and its relaxation to start DFT from (60 atoms): 17 s on 4 vCPUs (AMD EPYC).", "r²SCAN relaxation, unconverged, 6 runs (60 atoms, 75 k-points, spin-polarised, 6 steps): 13 to 46 min each on 16 vCPUs, summing to 3.0 h.", "Together these used 55 vCPU-hours.", "Its runs, timed or not, include those on its pure end members."]}}